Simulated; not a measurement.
{"formula": "Zr6AlTe2", "space_group": "P-62m", "property": "optical response and colour of a metal", "method": {"name": "r²SCAN", "program": "dft", "known_error": "In our tests on 21 metals, its reflectance near 633 nm missed the measured one by 4 percentage points in the median, but by 19 to 28 in copper, TiN and AuAl₂, and in an earlier test by 38 in VN."}, "notes": ["The spectrum is that of independent particles, without local fields or spin–orbit coupling. The free electrons' damping isn't calculated, but taken as 0.1 eV. The transitions between bands are smeared by 0.1 eV, and their lifetimes, which would smooth peaks and dips, are left out.", "A reflectance is a flat surface's at normal incidence, and the colour is that of its mirror reflection in daylight. They and ε are means over polarisations. The film is free-standing and has that mean ε, and the sunlight is AM1.5G. The sphere is far smaller than the wavelength, and a value for a range is a mean over photon energy. The dip is the lowest clear local minimum from 390 to 750 nm, and its place is only rough.", "The lowest plasmon is taken as the first energy at which ε₁ rises through zero with an ε₂ under 2, or under 5 if that zero is sharp. The strongest peak of energy loss can lie far higher. Over 8 eV ε₁ often grazes zero, so the plasmon can be many eV wide, and another zero could have counted. Its energy hasn't been tested against measurement."], "structure": {"cell": {"a": 7.597, "c": 3.984}, "sites": [["Zr", "3f", 0.4066, 0, 0], ["Zr", "3g", 0.7559, 0, 0.5], ["Al", "1a", 0, 0, 0], ["Te", "2d", "1/3", "2/3", 0.5]], "relaxed_in": "r²SCAN", "starting_structure": "a calculated one from the Alexandria database"}, "values": {"unscreened_plasma_energy_of_free_electrons_eV": 1.99, "least_unscreened_plasma_energy_over_polarisations_eV": 1.78, "polarisation_of_plasmon_and_onset": "across c", "lowest_plasmon_eV": 17.56, "interband_onset_eV": null, "reflectance_percent": {"450 nm": 43, "550 nm": 55, "633 nm": 62, "650 nm": 62}, "permittivity_at_633_nm": {"ε1": -6.3, "ε2": 25}, "dip_in_reflectance": {"wavelength_nm": 460, "reflectance_percent": 42}, "interband_ε2": {"0.5 eV": 64, "0.75 eV": 41, "1 eV": 31, "1.25 eV": 36, "1.5 eV": 37, "2 eV": 23, "3 eV": 16, "5 eV": 9.7}, "plasmonic_quality_−ε1/ε2_at_633_nm": 0.25, "colour_CIELAB": {"L*": 79, "a*": 4, "b*": 11, "C*": 12}, "sunlight_absorbed_by_an_opaque_piece_percent": 43, "daylight_through_a_10_nm_film_percent": 27, "width_of_hyperbolic_range_eV": 0.0, "absorption_of_a_small_sphere_in_water_um2_per_um3": {"400 to 700 nm": 16, "700 to 1350 nm": 3.7}, "mean_interband_ε2_from_800_to_2500_nm": 39}, "ground_state": {"method": "r²SCAN", "program": "dft", "energy_above_hull_meV_per_atom": 5, "magnetic_order": "none"}, "notes_on_the_results": {"notes": ["The free electrons' plasma energy is 1.99 eV (2.1 across c and 1.8 along c). The plasmon is given for light polarised across c, where the crystal conducts best. That polarisation's ε₁ first rises through zero at 0.20 eV, but with an ε₂ of 119 that is too damped to count as a plasmon. The lowest zero that is sharp, or has little loss, is the plasmon at 17.56 eV.", "Up to 8 eV, the mean ε₂ of the transitions between bands has local peaks of 17 at 2.9 eV, 10 at 5.1 eV and 8.7 at 6.9 eV. For light polarised across c, the ε₂ of the transitions between bands is already over 1 at 0.3 eV, the lowest energy that is looked at, so no onset is given. A clear window, in which it stays under 1 just above the plasmon, is looked for only where the plasmon lies under 5 eV.", "At 633 nm, depending on the polarisation, it reflects 61% across c and 64% along c, a contrast of 3 points.", "Between 0.5 and 5 eV, a small sphere of it in water absorbs with its most prominent peak at 4.52 eV, where its cross-section for each volume is 51 μm² per μm³ and ε is −0.46 + 7.4i for the polarisation that absorbs most. The sphere's plasmon needs ε₁ near −3.5 and a small ε₂.", "From 6.37 eV to 6.91 eV, ε₁ is negative for one polarisation and positive for another, and that is the widest of several such stretches. But to count as hyperbolic it has to be larger in size than ε₂ in both, and no such range is 0.05 eV wide. Within that stretch it comes nearest at 6.64 eV, where ε is 1.3 + 7.3i across c and −1.8 + 7.8i along c."]}, "run_times": {"this_property": ["r²SCAN single point with independent-particle optics (9 atoms, 396 k-points, 87 empty bands, k·p interpolation between the k-points): 50 min on 4 vCPUs (AMD EPYC)."]}}